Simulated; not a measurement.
{"material": "amorphous SiO₂/largely crystalline HfO₂ with an oxide layer of 50% Rb and 50% Ta", "family": "dipole layers between amorphous silica and largely crystalline hafnia", "design": {"dopant": "Rb", "codopant": "Ta", "share": 50}, "added_cations_1e14_per_cm2": {"Rb": 3.63, "Ta": 3.63}, "method": "Learned potentials made this structure. NEP89 quenched the two films, and PET-MAD relaxed them, and then, with every mass set to 25 u, melted the middle of the stack at 5000 K, held it at 3200 K for 4.5 ps, cooled it to 1400 K in 9 ps and then to 100 K, and relaxed it. r²SCAN at 500 eV (PAW, Γ point, dipole correction) then relaxed it for up to 12 steps, towards 0.12 eV/Å. Atoms tagged 0 stayed where the potentials put them, and those tagged 2 moved as one body. The undoped stacks' and crystalline oxides' values were calculated beforehand in the DFT code, with the same PAW files. A threshold shift is the vacuum step of a blank, which is the same stack with a layer of HfO₂, less this stack's.", "check_against_measurements": "This method missed its check: for six elements, differences between mean shifts were 0.32 V off, where 0.25 was allowed and predicting no change gives 0.44. That supports a large change's direction, and not its size. The other quantities are unchecked. No measured shift was compared for Rb.", "limits": "There is no silicon channel, gate metal or fixed charge, and the layer was put at the interface by hand. The potentials have no explicit long-range electrostatics. PET-MAD's energies favour large dipoles more than r²SCAN's do, so it probably exaggerates differences between layers. The slab's free faces can set its gap. The melt's height is fixed by an assumed volume for each oxide, which the added thickness mostly repeats.", "note": "This is one small glass. Its step scatters from glass to glass by 0.6 to 1.2 V, depending on the layer, so only the mean of many is a prediction. A state's shares are as the DFT code divides it among the atoms, and another division would give other shares.", "zero_of_the_shifts": "The blank only adds HfO₂ to HfO₂, which should shift nothing, yet its vacuum step lies 0.26 ± 0.05 V from that of the stack with no layer, for an unknown cause. So the zero of these shifts is unsure by about that much, and those from the blank were mostly more negative than the measured ones.", "threshold_shift_of_all_cells_V": {"mean": -1.18, "standard_error": 0.084, "cells": 128, "mean_from_the_stack_with_no_layer": -0.916}, "r2SCAN": {"vacuum_step_hafnia_less_silica_eV": -1.265, "slab_gap_eV": 2.835, "highest_filled_state_shares": {"Si": 0.06, "O": 0.94, "Hf": 0.0, "Rb": 0.01, "Ta": 0.0}, "lowest_empty_state_shares": {"Si": 0.0, "O": 0.38, "Hf": 0.23, "Rb": 0.0, "Ta": 0.39}, "threshold_shift_V": -0.139, "largest_force_left_eV_per_angstrom": 0.101, "dopants": {"Rb": {"effective_coordination_number": 6.11, "oxygen_bond_angstrom": 3.027, "share_of_its_oxygens_on_Si": 0.44, "share_of_its_oxygens_on_Hf": 0.44}, "Ta": {"effective_coordination_number": 4.79, "oxygen_bond_angstrom": 1.922, "share_of_its_oxygens_on_Si": 0.16, "share_of_its_oxygens_on_Hf": 0.68}}, "Si_O_Si_bridges": 46, "oxygens_on_one_Si": 4, "O_O_bonds": 0}, "structure_from_the_learned_potentials": {"cell_angstrom": [10.5, 10.5, 29.0], "elements": "Si O Si O O Si Si O Si O O O O Si O Si O O O O Si O Si O O Si Si Si O O O O Si O O Si O O O Si O O O Si O Si O O O O O O O Si Si O O O O O O O Si Si Si O Si O O Si O O O Hf O O O Hf Hf O Hf O O O O O O O O O O Hf O O O Hf O O O Hf O O O O O Hf O O O Hf O Hf O Hf Hf O Hf O O O O O Hf Hf O Hf Hf O O O Hf O Hf Hf O O Hf O O O Hf O Hf Hf Rb O Ta Ta Ta O O O Rb O O O Ta O Rb O O O O Rb", "tags": "00001100011011111111101000011110101011010100110101001100111000000000110012211121221212212221111111212211222122122122121112221111221221122122211111111111111111111111", "positions_angstrom": [[4.75, 7.036, 8.393], [2.42, 5.132, 5.647], [0.911, 1.338, 5.912], [9.968, 1.146, 5.143], [8.318, 0.486, 11.708], [7.45, 5.727, 9.144], [4.015, 5.354, 6.025], [6.361, 6.863, 8.603], [9.177, 10.267, 5.576], [2.216, 8.78, 9.005], [5.639, 0.688, 11.608], [8.077, 5.046, 7.746], [2.029, 3.737, 12.319], [4.252, 0.649, 10.746], [6.391, 4.737, 10.022], [0.268, 8.363, 11.258], [3.056, 4.366, 10.009], [9.875, 7.472, 12.256], [4.537, 0.763, 9.161], [1.393, 6.236, 8.864], [1.698, 4.665, 9.16], [4.184, 5.686, 7.634], [3.002, 8.417, 10.361], [8.884, 2.545, 7.858], [4.571, 6.675, 5.237], [6.017, 2.934, 6.0], [1.333, 4.062, 6.241], [7.059, 1.314, 11.103], [1.852, 7.892, 11.416], [0.647, 6.702, 14.391], [3.621, 9.709, 11.108], [9.097, 10.41, 7.216], [0.489, 3.66, 11.687], [2.568, 8.235, 5.256], [3.26, 1.858, 11.115], [8.727, 3.839, 6.884], [0.193, 9.935, 11.747], [7.059, 1.153, 9.483], [7.56, 3.459, 5.795], [10.066, 6.234, 13.299], [10.188, 4.301, 6.247], [7.212, 2.826, 11.546], [1.618, 2.688, 5.406], [0.97, 7.788, 8.609], [10.349, 8.238, 9.699], [9.864, 0.749, 11.249], [4.386, 8.223, 7.333], [10.414, 2.144, 11.895], [6.209, 0.022, 7.252], [9.89, 0.812, 9.65], [0.701, 8.116, 7.074], [10.209, 9.089, 5.056], [0.53, 4.016, 10.112], [3.338, 3.474, 11.334], [6.171, 10.5, 5.622], [0.667, 1.459, 7.512], [8.488, 6.284, 10.153], [4.776, 3.83, 11.921], [4.149, 7.365, 9.899], [5.818, 1.536, 5.16], [7.659, 10.104, 5.046], [1.819, 3.884, 7.762], [4.148, 8.184, 5.71], [5.887, 1.155, 8.361], [1.2, 8.951, 5.77], [4.926, 4.071, 5.607], [9.696, 1.158, 8.102], [5.078, 9.391, 5.12], [8.819, 6.002, 14.317], [6.346, 4.206, 11.545], [1.77, 10.483, 5.782], [5.759, 2.565, 7.57], [1.496, 7.786, 20.193], [4.354, 2.465, 23.53], [0.353, 9.468, 21.942], [2.313, 2.208, 14.84], [4.256, 0.684, 20.166], [5.293, 9.389, 19.749], [7.02, 7.715, 22.427], [0.948, 7.339, 16.927], [4.356, 5.964, 23.529], [3.21, 0.716, 23.952], [0.365, 4.451, 15.709], [5.653, 7.713, 23.899], [3.729, 7.281, 16.617], [0.356, 5.967, 21.941], [5.604, 9.467, 21.943], [5.77, 4.953, 15.475], [0.401, 4.215, 23.896], [8.13, 2.465, 22.138], [8.132, 5.965, 22.136], [2.09, 4.062, 14.87], [4.311, 4.404, 19.533], [9.511, 7.616, 19.751], [7.011, 6.016, 18.414], [5.62, 6.011, 19.859], [6.769, 2.435, 18.273], [1.491, 0.733, 20.323], [8.46, 4.215, 23.949], [0.352, 5.93, 19.794], [5.601, 2.466, 21.943], [3.212, 7.716, 23.951], [9.259, 2.364, 18.248], [6.732, 7.794, 20.289], [0.35, 2.464, 21.939], [9.605, 2.464, 23.526], [3.209, 4.216, 23.954], [3.984, 2.325, 18.277], [5.651, 4.214, 23.899], [9.608, 9.464, 23.53], [6.74, 0.763, 20.306], [9.605, 5.964, 23.527], [0.404, 0.716, 23.898], [8.168, 4.192, 18.437], [1.769, 4.215, 22.426], [2.882, 9.466, 22.139], [2.787, 0.706, 18.782], [5.604, 5.964, 21.942], [3.276, 5.562, 14.099], [9.887, 5.502, 18.058], [1.548, 4.092, 20.259], [8.462, 0.717, 23.954], [4.356, 9.465, 23.528], [7.019, 0.715, 22.428], [6.749, 4.165, 20.259], [0.1, 9.447, 19.785], [8.029, 7.923, 18.393], [4.285, 7.508, 19.518], [2.879, 2.466, 22.141], [2.883, 5.964, 22.139], [5.431, 2.475, 19.782], [5.652, 0.717, 23.901], [1.768, 0.714, 22.424], [2.602, 7.867, 18.183], [5.184, 7.694, 14.168], [8.131, 9.466, 22.145], [1.77, 7.715, 22.425], [1.442, 9.654, 18.278], [8.462, 7.712, 23.953], [0.403, 7.716, 23.897], [7.018, 4.215, 22.425], [9.488, 4.227, 20.068], [8.048, 0.757, 18.779], [0.083, 2.494, 19.854], [10.026, 1.758, 15.565], [9.211, 9.671, 18.241], [4.524, 6.384, 15.172], [7.444, 4.547, 14.685], [2.751, 3.997, 18.425], [3.908, 9.614, 18.198], [10.251, 4.785, 12.565], [6.711, 9.557, 18.31], [2.336, 8.951, 14.26], [7.534, 2.792, 14.442], [9.475, 0.73, 20.207], [8.658, 7.42, 16.596], [10.13, 6.243, 16.205], [3.102, 4.34, 16.632], [5.052, 1.899, 15.649], [8.279, 4.543, 16.421], [2.109, 5.829, 18.627], [6.868, 5.077, 12.789], [1.504, 2.455, 18.308], [6.896, 7.841, 11.853]]}, "structure_after_r2SCAN": {"cell_angstrom": [10.5, 10.5, 29.0], "elements": "Si O Si O O Si Si O Si O O O O Si O Si O O O O Si O Si O O Si Si Si O O O O Si O O Si O O O Si O O O Si O Si O O O O O O O Si Si O O O O O O O Si Si Si O Si O O Si O O O Hf O O O Hf Hf O Hf O O O O O O O O O O Hf O O O Hf O O O Hf O O O O O Hf O O O Hf O Hf O Hf Hf O Hf O O O O O Hf Hf O Hf Hf O O O Hf O Hf Hf O O Hf O O O Hf O Hf Hf Rb O Ta Ta Ta O O O Rb O O O Ta O Rb O O O O Rb", "tags": "00001100011011111111101000011110101011010100110101001100111000000000110012211121221212212221111111212211222122122122121112221111221221122122211111111111111111111111", "positions_angstrom": [[4.75, 7.036, 8.393], [2.42, 5.132, 5.647], [0.911, 1.338, 5.912], [9.968, 1.146, 5.143], [8.31, 0.501, 11.704], [7.458, 5.724, 9.137], [4.015, 5.354, 6.025], [6.361, 6.863, 8.603], [9.177, 10.267, 5.576], [2.213, 8.788, 9.0], [5.631, 0.713, 11.599], [8.077, 5.046, 7.746], [2.024, 3.746, 12.293], [4.244, 0.658, 10.736], [6.381, 4.736, 9.989], [0.268, 8.38, 11.237], [3.059, 4.373, 9.995], [9.864, 7.49, 12.216], [4.535, 0.762, 9.154], [1.397, 6.239, 8.864], [1.7, 4.668, 9.152], [4.184, 5.686, 7.634], [3.001, 8.424, 10.353], [8.884, 2.545, 7.858], [4.571, 6.675, 5.237], [6.017, 2.934, 6.0], [1.333, 4.062, 6.241], [7.052, 1.33, 11.093], [1.845, 7.899, 11.402], [0.688, 6.702, 14.305], [3.612, 9.719, 11.098], [9.097, 10.41, 7.216], [0.491, 3.662, 11.663], [2.568, 8.235, 5.256], [3.247, 1.863, 11.104], [8.727, 3.839, 6.884], [0.187, 9.948, 11.739], [7.06, 1.157, 9.478], [7.56, 3.459, 5.795], [10.077, 6.245, 13.237], [10.188, 4.301, 6.247], [7.216, 2.844, 11.523], [1.618, 2.688, 5.406], [0.97, 7.788, 8.609], [10.346, 8.257, 9.682], [9.856, 0.76, 11.243], [4.386, 8.223, 7.333], [10.411, 2.15, 11.891], [6.209, 0.022, 7.252], [9.887, 0.818, 9.65], [0.701, 8.116, 7.074], [10.209, 9.089, 5.056], [0.53, 4.012, 10.09], [3.335, 3.48, 11.318], [6.171, 10.5, 5.622], [0.667, 1.459, 7.512], [8.507, 6.268, 10.134], [4.78, 3.822, 11.893], [4.14, 7.367, 9.892], [5.818, 1.536, 5.16], [7.659, 10.104, 5.046], [1.819, 3.884, 7.762], [4.148, 8.184, 5.71], [5.887, 1.155, 8.361], [1.2, 8.951, 5.77], [4.926, 4.071, 5.607], [9.696, 1.158, 8.102], [5.078, 9.391, 5.12], [8.834, 6.045, 14.255], [6.342, 4.22, 11.512], [1.77, 10.483, 5.782], [5.759, 2.565, 7.57], [1.56, 7.863, 20.081], [4.414, 2.53, 23.418], [0.413, 9.534, 21.83], [2.313, 2.272, 14.788], [4.313, 0.75, 20.058], [5.357, 9.456, 19.634], [7.079, 7.78, 22.315], [0.968, 7.401, 16.848], [4.416, 6.029, 23.417], [3.27, 0.781, 23.84], [0.367, 4.484, 15.66], [5.712, 7.779, 23.787], [3.712, 7.397, 16.43], [0.415, 6.032, 21.829], [5.664, 9.533, 21.831], [5.779, 5.055, 15.411], [0.46, 4.28, 23.784], [8.189, 2.53, 22.026], [8.192, 6.03, 22.024], [2.094, 4.12, 14.819], [4.385, 4.474, 19.433], [9.58, 7.679, 19.633], [7.083, 6.085, 18.325], [5.685, 6.081, 19.751], [6.824, 2.496, 18.166], [1.549, 0.795, 20.206], [8.52, 4.28, 23.837], [0.416, 6.008, 19.684], [5.661, 2.531, 21.831], [3.272, 7.781, 23.839], [9.322, 2.432, 18.155], [6.792, 7.866, 20.18], [0.41, 2.529, 21.827], [9.665, 2.529, 23.414], [3.269, 4.281, 23.842], [4.044, 2.399, 18.183], [5.711, 4.279, 23.787], [9.668, 9.529, 23.418], [6.794, 0.821, 20.192], [9.664, 6.029, 23.415], [0.463, 0.781, 23.786], [8.227, 4.254, 18.367], [1.828, 4.28, 22.314], [2.942, 9.531, 22.027], [2.853, 0.775, 18.675], [5.664, 6.03, 21.83], [3.284, 5.568, 13.969], [9.934, 5.548, 17.97], [1.619, 4.157, 20.146], [8.522, 0.782, 23.842], [4.416, 9.531, 23.416], [7.078, 0.78, 22.316], [6.816, 4.226, 20.147], [0.166, 9.516, 19.67], [8.086, 7.989, 18.291], [4.359, 7.561, 19.367], [2.939, 2.531, 22.029], [2.942, 6.029, 22.027], [5.495, 2.541, 19.671], [5.712, 0.782, 23.789], [1.828, 0.78, 22.312], [2.658, 7.938, 18.064], [5.148, 7.733, 13.975], [8.19, 9.531, 22.034], [1.83, 7.78, 22.313], [1.499, 9.727, 18.159], [8.521, 7.778, 23.841], [0.462, 7.782, 23.786], [7.078, 4.28, 22.313], [9.557, 4.29, 19.982], [8.113, 0.823, 18.681], [0.148, 2.559, 19.744], [10.01, 1.801, 15.473], [9.271, 9.736, 18.141], [4.512, 6.445, 15.018], [7.451, 4.613, 14.631], [2.814, 4.072, 18.345], [3.971, 9.679, 18.097], [10.238, 4.784, 12.526], [6.768, 9.614, 18.199], [2.315, 9.081, 14.204], [7.527, 2.858, 14.39], [9.529, 0.795, 20.107], [8.694, 7.486, 16.484], [10.156, 6.296, 16.132], [3.159, 4.424, 16.543], [5.079, 1.985, 15.549], [8.298, 4.607, 16.35], [2.178, 5.907, 18.536], [6.856, 5.118, 12.739], [1.571, 2.534, 18.206], [6.919, 7.875, 11.76]]}, "run_times": ["melt and quench of 2 cells with the learned potential PET-MAD, 64 runs (164 atoms): 2,657 to 6,683 s each on 4 vCPUs (AMD EPYC, Intel Xeon).", "r²SCAN relaxation, 128 runs (164 atoms): 102 to 1,099 s each on 16 vCPUs (AMD EPYC, Intel Xeon).", "HSE06 single point, 4 runs (164 atoms): 450 to 1,037 s each on 16 vCPUs (AMD EPYC, Intel Xeon)."]}